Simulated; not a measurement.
{"formula": "CaW2O2(PO4)2", "space_group": "Fddd", "property": "lattice thermal conductivity", "of": {"temperature_K": 300}, "method": {"name": "harmonic phonons by finite displacements in r²SCAN+U", "program": "Our DFT code for the forces and phonopy 4.13 for the interpolation, with our own scripts for the force constants and sums", "known_error": "In our tests of r²SCAN, 11 of 136 crystals with a measured structure had an imaginary mode, and in 7 crystals whose lowest mode was at 20i to 73i cm⁻¹, VASP's lay within 9 cm⁻¹ of it."}, "notes": ["The values leave out spin–orbit coupling.", "The remaining notes are on the crystal's structure and ground state.", "The gap in r²SCAN+U may be too narrow, but a U on Mo or W can also open a gap in a crystal that is really a metal.", "The magnetic orders were compared without spin–orbit coupling, which is strong on W, and can change which is lowest.", "r²SCAN+U can choose the wrong magnetic order, or give one to a crystal that really has none."], "caution": "Some of these results are doubtful; see the notes after them.", "values": {"conductivity_W_per_m_K": null}, "structure": {"origin_choice": 2, "cell": {"a": 7.49, "b": 12.146, "c": 15.817}, "sites": [["Ca", "8a", 0.125, 0.125, 0.125], ["W", "16d", 0.5, 0.5, 0.5], ["P", "16g", 0.125, 0.125, 0.3289], ["O", "16g", 0.125, 0.125, 0.5403], ["O", "32h", 0.0358, 0.3617, 0.5197], ["O", "32h", 0.1012, 0.0222, 0.8643]], "relaxed_in": "r²SCAN+U (U = 3 eV on W)", "starting_structure": "a calculated one from the Alexandria database"}, "ground_state": {"method": "r²SCAN+U", "program": "our DFT code", "energy_above_hull_meV_per_atom": 34, "magnetic_order": "antiferromagnetic"}, "notes_on_the_results": {"notes": ["Those differ slightly, which adds to the error of any difference between the runs, and can by itself fail a check.", "No conductivity was calculated, since the Boltzmann equation needs every phonon to be real.", "There are imaginary modes at 3 of the 5 wavevectors that were calculated. The lowest calculated mode is 129i cm⁻¹ at Γ. It has 95% of its kinetic energy on O. O moves furthest. So the crystal would distort at 0 K, unless zero-point motion prevents it. Heat can make such a structure stable, which harmonic phonons can't show.", "The remaining notes are on the crystal's structure and ground state.", "The lowest calculated mixture of competing phases rests on the fitted energy of W, with which that metal's compounds are usually off by 0.1 eV for each of its atoms, and seldom by over 0.3. Alloys and other metal-rich compounds of W are left out in r²SCAN+U, and one of them might lower the mixture."]}, "run_times": {"this_property": ["Our DFT code, r²SCAN+U single point, 114 runs (spin-polarised): from 75 s (30 atoms, 6×6×6 k-mesh) to 19 min (60 atoms, 108 k-points) on 16 vCPUs, summing to 14 h.", "Our DFT code, PBEsol+U single point, 2 runs (30 atoms, 32 k-points, spin-polarised): 35 to 45 s each on 4 vCPUs (Intel Xeon).", "Our DFT code, PBEsol+U single point (30 atoms, 108 k-points, spin-polarised): 34 s on 16 vCPUs (Intel Xeon).", "Our DFT code, PBEsol+U search for the lowest filling of the orbitals (30 atoms, 2×2×2 k-mesh, spin-polarised, light settings): 6.5 min on 4 vCPUs (Intel Xeon).", "Our DFT code, PBEsol+U relaxation (30 atoms, 32 k-points, spin-polarised, 5 steps): 32 s on 16 vCPUs (Intel Xeon).", "Our DFT code, PBEsol+U single point with band energies, 5 runs (30 atoms, 108 k-points, spin-polarised): from 42 s (bands at 29 k-points) to 69 s (bands at 111 k-points) on 16 vCPUs (Intel Xeon), summing to 4.8 min.", "Our DFT code, PBEsol+U DFPT permittivity and Born charges with their ground state (30 atoms, 75 k-points, 192-point k-mesh for the field's response in a reduced basis, spin-polarised): 10 min on 32 vCPUs (Intel Xeon).", "Our DFT code, PBEsol+U DFPT permittivity and Born charges with their ground state (30 atoms, 240 k-points, further k-points of its own for the field's response, spin-polarised): 25 min on 16 vCPUs (Intel Xeon).", "phonopy, phonon spectrum and thermal properties from given force constants (30 atoms): 11 s on 4 vCPUs (AMD EPYC).", "phonopy, phonon density of states from given force constants (30 atoms): 6 s on 4 vCPUs (AMD EPYC).", "Together these used 235 vCPU-hours."]}}